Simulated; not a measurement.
{"formula": "CuBe2GaTe4", "space_group": "I-42m", "property": "vacancy", "of": {"defect": "Cu vacancy", "charge": 0}, "method": {"name": "r²SCAN+rVV10 supercell, relaxed in a fixed cell", "program": "dft", "known_error": "In 25 pure metals the vacancy's energy was 0.3 eV from the measured one on average and up to 1.1 eV off, and five vacancies other than O's in compounds with a gap were 0.2 to 1.1 eV too low; no alloy or metallic compound was checked, and of magnetic compounds only two oxides, whose O vacancies were 0.3 and 0.9 eV too high."}, "notes": ["It is in a supercell of 64 atoms that repeats every 11.6 Å.", "In the compound the chemical potential of Cu is at most its element's, and wherever it is lower, the vacancy costs less by as much.", "This functional tends to spread holes that may really be localised, with a distortion and a deep level, and no starting structure was made to localise a single one.", "Only the neutral defect was calculated, though in a crystal with a gap a charged one may cost less.", "The values leave out spin–orbit coupling.", "The remaining notes are on the crystal's structure and ground state.", "r²SCAN+rVV10 puts Cu's and Ag's filled d levels too high, so such a compound's gap is typically 0.6 to 1.1 eV too narrow, and can close.", "With spin–orbit coupling a gap in r²SCAN+rVV10 is usually too narrow, so it needn't be nearer the real one than the gap without."], "caution": "Some of these results are doubtful; see the notes after them.", "values": {"formation_energy_with_its_atom_put_in_its_element_eV": 0.39, "the_same_with_no_atom_moved_eV": 0.58, "element_as": "fcc Cu (space group Fm-3m)", "change_of_net_moment_muB": null}, "structure": {"cell": {"a": 5.818, "c": 11.63}, "sites": [["Cu", "2a", 0, 0, 0], ["Be", "4d", 0, 0.5, 0.25], ["Ga", "2b", 0, 0, 0.5], ["Te", "8i", 0.2443, 0.2443, 0.1332]], "relaxed_in": "r²SCAN+rVV10", "starting_structure": "a calculated one, made by putting other elements into a structure from the Materials Project or the Crystallography Open Database and relaxing it with the learned potential PET-OMat"}, "ground_state": {"method": "r²SCAN+rVV10", "program": "dft", "energy_above_hull_meV_per_atom": 18, "magnetic_order": "none"}, "notes_on_the_results": {"notes": ["Relaxing moves the nearest atoms: 4 Te by 0.12 Å inwards.", "It has no moment in this cell, where both spins share an odd number of electrons equally, though a lone vacancy would have at least one unpaired. The crystal's gap in r²SCAN+rVV10 is 1.06 eV, and the vacancy leaves 1.0 holes in the valence band or near it. Electrons or holes crowd the band of so small a cell, and an estimate of that, 0.15 eV, has been taken off the energy. Even so, the vacancy's energy can lie 0.5 eV from a lone one's.", "A learned potential (PET-OMat) gave DFT its first guess, and found no other low minimum by pushing the atoms around this vacancy."]}, "run_times": {"this_property": ["The learned potential PET-OMat, relaxations of a supercell with a vacancy (63 atoms, 1 defect position): 33 s on 16 vCPUs (AMD EPYC).", "r²SCAN+rVV10 relaxation in a fixed cell, 2 runs (9 k-points, 4 steps): 31 s (63 atoms) and 44 s (64 atoms) on 16 vCPUs (AMD EPYC).", "r²SCAN+rVV10 single point, 4 runs (63 atoms): from 11 s (9 k-points) to 42 s (9 k-points, spin-polarised) on 16 vCPUs (AMD EPYC), summing to 2.0 min.", "r²SCAN+rVV10 single point, 2 runs (8 atoms): 8 s (72 k-points) and 10 s (128 k-points) on 4 vCPUs (AMD EPYC).", "Together these used 62 vCPU-minutes.", "Its runs, timed or not, include those on the perfect crystal, but not any shared ones behind its element's energy."]}}